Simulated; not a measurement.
{"formula": "MnI2", "space_group": "P-3m1", "property": "relaxed structure and ground state", "method": {"name": "r²SCAN+rVV10", "program": "dft", "spin_orbit_shift_from": {"band gap": "r²SCAN+rVV10+SOC", "formation energy": "r²SCAN+rVV10+SOC"}, "in_general": "The crystal is relaxed with density functional theory in a plane-wave PAW code, using r²SCAN+rVV10, with spin. That is r²SCAN, a meta-GGA functional, with the nonlocal rVV10 term for dispersion forces. DFT starts from a learned potential's guess (PET-MAD or PET-OMat) where that lies near the starting structure, and from the starting structure too where the guess goes far. A few collinear magnetic orders are tried wherever a moment survives, and the relaxation keeps the starting symmetry unless such an order lowers it. All this is at 0 K, for perfectly ordered crystals, without zero-point energy, spin–orbit coupling or a Hubbard U."}, "structure": {"cell": {"a": 4.116, "c": 6.827}, "sites": [["Mn", "1a", 0, 0, 0], ["I", "2d", "1/3", "2/3", 0.2427]], "relaxed_in": "r²SCAN+rVV10", "starting_structure": "a calculated one from the Materials Project", "before_relaxation": {"space_group": "P-3m1", "cell": {"a": 4.169, "c": 7.146}, "sites": [["Mn", "1a", 0, 0, 0], ["I", "2d", "1/3", "2/3", 0.2309]]}}, "values": {"volume_Å3_per_atom": 33.39, "density_g_per_cm3": 5.12, "formation_energy_eV_per_atom": -0.813, "cohesive_energy_eV_per_atom": 2.94, "band_gap_eV": 2.47, "least_direct_gap_eV": 2.54, "formation_energy_with_spin_orbit_eV_per_atom": -0.795, "band_gap_with_spin_orbit_eV": 2.35, "magnetic_order": "antiferromagnetic", "net_spin_moment_μB_per_formula_unit": 0.0, "largest_atomic_spin_moment_μB": 4.54}, "measured": ["Measured at an unlisted temperature: a = 4.160 Å and c = 6.820 Å (Wyckoff, Crystal Structures, volume 1, 1963; COD 9009110). The relaxed volume is 2.0% smaller. Only the cell is compared, since that entry's coordinates are uncertain."], "notes_on_the_results": {"notes": ["Relaxed MnI₂: space group P-3m1, 3 atoms in the primitive cell, 33.39 Å³ per atom, 5.12 g/cm³", "Neighbours: Mn has 6 I at 2.90 Å [MnI₆ octahedron]. I has 3 Mn at 2.90 Å.", "The strongest bonds, judged by their lengths, form layers, and the shortest contact between those is I–I at 4.24 Å.", "Formation energy: −0.813 eV per atom, from antiferromagnetic δ-Mn (space group Im-3m, lower in r²SCAN+rVV10 than its usual form) and solid I₂ (space group Cmce).", "Magnetism: antiferromagnetic, with no net moment. Spins are opposed in 2/3 of the Mn–Mn pairs at 4.12 Å. The moments within atomic spheres, whose radii are about 0.4 of each atom's shortest bond and so grow with it, are Mn ±4.53 μB.", "This is the lowest state found from six collinear starts. On the structure relaxed from parallel spins, rougher runs with fewer k-points give the states these energies in meV per Mn, by the share of Mn–Mn pairs that are opposed: this order (2/3 at 4.12 Å, all at 6.83 Å and 1/3 at 7.14 Å), −3.8; 2/3 at 4.12 Å, none at 6.83 Å and 1/3 at 7.14 Å, −3.7; 2/3 at 4.12 Å, none at 6.83 Å and 2/3 at 7.14 Å, −2.7; none at 4.12 Å, all at 6.83 Å and none at 7.14 Å, −2.6; parallel, 0. With each relaxed and with the full k-points, this state lies 4.0 meV per Mn below parallel spins. In the rougher runs, another order has nearly this one's energy, and a gap in r²SCAN+rVV10 that is about 0.4 eV narrower. The list leaves out further states, from −2.1 up.", "Band gap (r²SCAN+rVV10): 2.47 eV, indirect. The least direct gap is 2.54 eV. That is in the zone of the magnetic cell, which is 4 times as large as the crystal's primitive cell and folds its bands.", "Band gap in r²SCAN+rVV10, with spin–orbit coupling: 2.35 eV, against 2.47 eV without it.", "Spin moments in μB with the coupling (and without it, on the same k-mesh), given without their signs, and started from the ground state's own along c: Mn 4.53 (4.54). Orbital moments aren't counted.", "In r²SCAN+rVV10 the coupling raises the formation energy by 0.018 eV per atom, to −0.795."]}, "run_times": {"this_calculation": ["r²SCAN+rVV10 single point, 9 runs (spin-polarised): from 3 s (3 atoms, 75 k-points, light settings) to 10 s (12 atoms, 18 k-points) on 4 vCPUs, summing to 48 s.", "r²SCAN+rVV10 single point, 2 runs (12 atoms, spin-polarised, light settings): 5 s (48 k-points) and 5 s (36 k-points) on 16 vCPUs (AMD EPYC).", "r²SCAN+rVV10 relaxation, 2 runs (3 atoms, 144 k-points, spin-polarised): 5 s (2 steps) and 12 s (6 steps) on 4 vCPUs.", "r²SCAN+rVV10 relaxation, 4 runs (spin-polarised): from 6 s (3 atoms, 450 k-points, 4 steps) to 25 s (12 atoms, 144 k-points, 4 steps) on 16 vCPUs, summing to 60 s.", "r²SCAN+rVV10 single point with band energies, 4 runs (12 atoms, 144 k-points, spin-polarised): from 13 s (bands at 11 k-points) to 57 s (bands at 66 k-points) on 16 vCPUs, summing to 1.8 min.", "r²SCAN+rVV10+SOC single point with band energies, 2 runs (12 atoms, 18 k-points): 87 s (bands at 12 k-points) and 13 min (with a search for the band edges over many further k-points) on 16 vCPUs (AMD EPYC).", "Together these used 4.7 vCPU-hours."]}}